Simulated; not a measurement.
{"formula": "C20H11Br2NO2", "space_group": "P-1", "property": "spin–orbit splittings at the band edges", "method": {"name": "r²SCAN with spin–orbit coupling", "program": "dft", "known_error": "In our tests on 11 semiconductors with no atom heavier than tellurium, r²SCAN's split-off energies were typically 5% under the measured ones (in Carrier and Wei, arXiv:cond-mat/0403409), while its gaps are usually too narrow, and its spin splittings have had only one test against measurement (Sakano et al., arXiv:1205.3005)."}, "notes": ["The bands, and so the gap, were made self-consistent with spin–orbit coupling, with no atom moved.", "The crystal has an inversion, which with time reversal keeps every level twofold, so no band's spins are split.", "Coordinates of k are in the reciprocal axes of the conventional cell."], "caution": "The crystal's structure or ground state is in some doubt; see the notes after the results.", "values": {"r²SCAN_gap_without_the_coupling_eV": 1.92, "r²SCAN_gap_with_the_coupling_eV": 1.92, "valence_top_at": "zone-boundary point k = (0, 0, 0.5)", "conduction_bottom_at": "zone-boundary point k = (0.5, 0.5, 0.5)", "valence_spin_splitting_meV": 0, "valence_spin_splitting_coefficient_α_eV_Å": 0, "conduction_spin_splitting_meV": 0, "conduction_spin_splitting_coefficient_α_eV_Å": 0}, "structure": {"cell": {"a": 9.077, "b": 9.661, "c": 11.008, "alpha": 67.58, "beta": 80.09, "gamma": 63.1}, "sites": [["C", "2i", 0.0235, 0.4214, 0.3573], ["C", "2i", 0.0505, 0.2679, 0.4571], ["C", "2i", 0.078, 0.9666, 0.6551], ["C", "2i", 0.0664, 0.895, 0.3572], ["C", "2i", 0.0856, 0.7412, 0.4557], ["C", "2i", 0.1281, 0.4405, 0.65], ["C", "2i", 0.1573, 0.4295, 0.2598], ["C", "2i", 0.163, 0.2776, 0.7397], ["C", "2i", 0.1997, 0.1216, 0.4752], ["C", "2i", 0.2123, 0.9759, 0.5709], ["C", "2i", 0.2147, 0.4959, 0.0352], ["C", "2i", 0.2542, 0.466, 0.5568], ["C", "2i", 0.2587, 0.6258, 0.9664], ["C", "2i", 0.2888, 0.3547, 0.0003], ["C", "2i", 0.314, 0.1503, 0.7399], ["C", "2i", 0.3718, 0.617, 0.8641], ["C", "2i", 0.4025, 0.3434, 0.8989], ["C", "2i", 0.4111, 0.331, 0.5632], ["C", "2i", 0.4403, 0.1775, 0.6526], ["C", "2i", 0.4427, 0.4757, 0.8301], ["H", "2i", 0.0901, 0.849, 0.7287], ["H", "2i", 0.0689, 0.2541, 0.8076], ["H", "2i", 0.1726, 0.8965, 0.2949], ["H", "2i", 0.3045, 0.1276, 0.4136], ["H", "2i", 0.3275, 0.8658, 0.5826], ["H", "2i", 0.338, 0.0269, 0.8089], ["H", "2i", 0.4077, 0.7175, 0.8137], ["H", "2i", 0.4593, 0.2321, 0.8743], ["H", "2i", 0.4395, 0.9246, 0.3424], ["H", "2i", 0.4669, 0.5333, 0.2483], ["H", "2i", 0.5052, 0.3558, 0.4956], ["O", "2i", 0.0971, 0.5069, 0.1333], ["O", "2i", 0.302, 0.3705, 0.2833], ["N", "2i", 0.2321, 0.612, 0.4641], ["Br", "2i", 0.1658, 0.8163, 0.0152], ["Br", "2i", 0.2331, 0.175, 0.0945]], "relaxed_in": "r²SCAN+rVV10", "starting_structure": "a measured one from the Crystallography Open Database"}, "ground_state": {"method": "r²SCAN+rVV10", "program": "dft", "energy_above_hull_meV_per_atom": 290, "magnetic_order": "none"}, "notes_on_the_results": {"notes": ["Without the coupling, neither edge is a threefold level that lies clear of the other bands, so no split-off energy is given.", "The remaining notes are on the crystal's structure and ground state.", "In our tests on crystals of molecules, so narrow a gap in r²SCAN+rVV10 was typically 25 to 40% narrower than HSE06's, which may itself be too narrow."]}, "run_times": {"this_property": ["r²SCAN single point, 2 runs (72 atoms): 13 s (12 k-points) and 41 s (48 k-points) on 16 vCPUs (Intel Xeon).", "r²SCAN single point with band energies, 2 runs (72 atoms, 12 k-points): 53 s (bands at 53 k-points) and 71 s (bands at 66 k-points) on 16 vCPUs (Intel Xeon).", "r²SCAN+SOC single point with band energies (72 atoms, 12 k-points, with a search for the band edges over many further k-points): 53 s on 16 vCPUs (Intel Xeon).", "Together these used 62 vCPU-minutes."]}}